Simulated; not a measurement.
{"formula": "SbSI", "space_group": "Pnma", "property": "relaxed structure and ground state", "method": {"name": "r²SCAN-L", "program": "VASP 6.6.1", "in_general": "The crystal is relaxed with density functional theory in VASP, a plane-wave PAW code, using r²SCAN-L, a meta-GGA functional that takes the density's Laplacian in place of the orbitals' kinetic energy, with spin. DFT starts from a learned potential's guess (PET-MAD or PET-OMat) where that lies near the starting structure, and from the starting structure too where the guess goes far. A few collinear magnetic orders are tried wherever a moment survives, and the relaxation keeps the starting symmetry unless such an order lowers it. All this is at 0 K, for perfectly ordered crystals, without zero-point energy, spin–orbit coupling, a Hubbard U or long-range dispersion forces. VASP gives the energies, forces and stresses, and our own optimiser moves the atoms and the cell, with the stress corrected for the finite cutoff. With moments it converges badly in VASP at these settings. In our tests on 16 small magnets a tenth of its runs failed, and only four crystals had a result after four or more hours on 16 CPUs. Four elements that it doesn't take here converged in it to energies that seem too low by over 0.1 eV per atom, and a compound could do the same.", "caveats": ["Spin–orbit coupling, which is left out, may narrow this gap. In our tests on 207 iodides, pooled over methods from PBE and r²SCAN to hybrids and G₀W₀, it took 0.2 eV off the gap in the median, and up to 0.5.", "In our tests this functional took one or more elements, which it isn't run on, to energies that seem too low by over 0.1 eV per atom. A compound could do the same."]}, "structure": {"cell": {"a": 8.829, "b": 4.11, "c": 10.54}, "sites": [["Sb", "4c", 0.1096, 0.25, 0.1237], ["S", "4c", 0.3473, 0.25, 0.46], ["I", "4c", 0.0159, 0.25, 0.6793]], "relaxed_in": "r²SCAN-L", "starting_structure": "a measured one from the Crystallography Open Database", "before_relaxation": {"space_group": "Pnma", "cell": {"a": 8.52, "b": 4.1, "c": 10.13}, "sites": [["Sb", "4c", 0.1189, 0.25, 0.1243], ["S", "4c", 0.3404, 0.25, 0.4502], ["I", "4c", 0.008, 0.25, 0.6724]]}}, "values": {"volume_Å3_per_atom": 31.87, "density_g_per_cm3": 4.88, "formation_energy_eV_per_atom": -0.361, "band_gap_eV": 1.8, "least_direct_gap_eV": 1.9, "magnetic_order": "none"}, "measured": ["Measured at an unlisted temperature: a = 8.520 Å, b = 4.100 Å and c = 10.130 Å (Kikuchi et al., Journal of the Physical Society of Japan 23, 337, 1967; COD 1537520). The relaxed volume is 8.1% larger. In the measured cell, the relaxed fractional coordinates put every atom within 0.12 Å of its measured place."], "notes_on_the_results": {"notes": ["Relaxed SbSI: space group Pnma, 12 atoms in the primitive cell, 31.87 Å³ per atom, 4.88 g/cm³", "Neighbours: Sb has 3 S (1 at 2.48 and 2 at 2.71 Å) and 2 I at 3.12 Å. S has 3 Sb (1 at 2.48 and 2 at 2.71 Å). I has 2 Sb at 3.12 Å (82° apart). The shortest Sb–Sb distance is 3.84 Å.", "The strongest bonds, judged by their lengths, form chains, and the shortest contact between those is S–I at 3.73 Å.", "Formation energy: −0.361 eV per atom, from rhombohedral Sb (space group R-3m), orthorhombic S₈ (space group Fddd) and solid I₂ (space group Cmce).", "Magnetism: no moments survive from a start with parallel spins.", "Band gap (r²SCAN-L): 1.80 eV, indirect, from a point near k = (0.46, 0.13, 0.02) to the zone-boundary point k = (0.5, 0, 0.5). The least direct gap is 1.90 eV, at a point near k = (0.22, 0, 0.33). Spin–orbit coupling, which is left out, may narrow this gap. In our tests on 207 iodides, pooled over methods from PBE and r²SCAN to hybrids and G₀W₀, it took 0.2 eV off the gap in the median, and up to 0.5. Here k is in the reciprocal axes of the conventional cell."]}, "run_times": {"this_calculation": ["VASP, r²SCAN-L single point (12 atoms, 16 k-points, spin-polarised, light settings): 5.6 min on 4 vCPUs (AMD EPYC).", "The learned potential PET-OMat, finite-difference Hessian to precondition DFT's relaxation, 2 runs (12 atoms): 8 s each on 4 vCPUs (Intel Xeon).", "VASP, r²SCAN-L relaxation, 2 runs (12 atoms): 5.0 min (16 k-points, 6 steps) and 7.1 min (60 k-points, 3 steps) on 16 vCPUs.", "VASP, r²SCAN-L single point with band energies (12 atoms, 36 k-points, bands at 164 k-points): 9.3 min on 16 vCPUs (Intel Xeon).", "Together these used 6.1 vCPU-hours."]}}